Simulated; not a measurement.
{"compound": "Hf(C16H20)(BH4)2", "formula": "C16H28B2Hf", "g_per_mol": 420.5, "ligands_with_charges_guessed_from_their_bond_lengths": {"C16H20": "CC(C)(c1ccc[cH-]1)C(C)(C)c1ccc[cH-]1, bound by 10 C in the start", "BH4": "[BH4-], bound by 1 B and 2 H in the start"}, "crystal": "This packing is hypothetical. The start is the measured structure of Zr(C16H20)(BH4)2 (at 153 K, Schaper and Brintzinger, 2000, doi:10.1107/S0108270100002250; COD 2010741), with its Zr replaced by Hf. A real crystal of the compound, if there is one, may pack or join in another way, which would probably make it less volatile. As it's used here, it's in P-1 and is made of molecules, with 2 C16H28B2Hf in a primitive cell.", "method": "Plane-wave PAW DFT in VASP 6.6.1, at 520 eV, without spin–orbit coupling. rev-vdW-DF2 relaxed the crystal, with its cell and in its starting symmetry unless a mode at Γ proved clearly unstable, and the free molecule. r²SCAN-D4, r²SCAN+rVV10 and, in all but the dearest crystals, PBE0-D4 are single points on those structures. The compound is taken to stay this crystal and to evaporate whole: melting, other crystal forms, the loss of a ligand and decomposition weren't calculated, so a value doesn't show that it can be sublimed. Each molecule is in a cube that keeps it over 9 Å from its images, with a dipole correction. The crystal's k-mesh is 2×2×2 for its energies, in a primitive cell of 7.6×9.3×12.7 Å. PBE0's exact exchange is cut off at 7 Å in both phases. No larger or smaller molecule was tried in the vapour. Its vibrations weren't calculated, so it has no vapour pressure, and the crystal's stability is untested.", "known_errors": ["In a check against measurements, rev-vdW-DF2 met our marks for enthalpies and temperatures, but missed our mark for changes between like compounds. They're mostly halides, carbonyls, cyclopentadienyls and β-diketonates, with no amide or alkoxide. Some vibrations, single points and gases' shapes were redone after its first scores.", "On 69 measured crystals the enthalpy's mean error was 13% in rev-vdW-DF2, 13% in r²SCAN-D4, 19% in r²SCAN+rVV10 and 11% in PBE0-D4, with biases of +8%, +3%, +17% and +3%. Part of that is the measurements', as two of one compound differ by 13% on average, in the 39 that have several. In rev-vdW-DF2 the change between 92 like pairs was off by 14 kJ/mol (81% of its mean size), with the right sign in 40 of the 53 changes of 10 kJ/mol or more.", "On 29, the kelvins at which a measured pressure is reached were off by 8%, 12%, 8% and 12%, in that order of methods, and the pressures by a mean 1.0, 1.6, 1.0 and 1.7 powers of ten. For the 16 metal-organics, hypothetical packings included, log10 of the calculated pressure over the measured one averaged +1.2, +1.9, +0.1 and +2.4, and 9 M(acac)3's entropies of sublimation were 12 to 20% too high, which r²SCAN+rVV10's high enthalpies offset.", "Hypothetical packings were off by 24% in 25 enthalpies and 15% in 6 temperatures, in rev-vdW-DF2. The worst temperature, ZrBr4's, was off by -44%.", "A second DFT program, our DFT code, repeated 44 early crystals' static energies on the same structures. It differed by a mean 1.5% in r²SCAN+rVV10, but was always lower in rev-vdW-DF2: by 4 to 7% for compounds with carbon, and by up to 18% for halides.", "In small crystals, 680 eV (six tested) or finer grids (five) moved the static energies by 0.6% at most. Another 3 Å on the least vacuum and the mesh's least repeat (eleven) moved them by up to 0.3%, or 2% in SbI3. A larger cell for the vibrations moved six crystals' entropies by up to 1.6%, and their lowest optical modes by up to 7%, but in 39 whose first cell had forces of over 0.04 eV/Å it moved the entropy by up to 6%, and in 17 of those a low mode by 10 to 58%. ", "For a random 30 early molecules of over 35 atoms, a longer search of the gas's shapes, from another seed, gained at most 0.6 kJ/mol (0.3% of the static energy). "], "spin": {"net_unpaired_electrons": "0", "about": "No other spin of the crystal's own molecule was calculated."}, "sublimation": [{"change": "Hf(C16H20)(BH4)2, crystal → Hf(C16H20)(BH4)2, gas", "static_energy_kJ_per_mol": {"rev-vdW-DF2": 135.4, "r²SCAN-D4": 113.4, "r²SCAN+rVV10": 134.2, "PBE0-D4": 112.3, "range": "23.1 kJ/mol, 19% of their mean size"}, "enthalpy_at_298_K_kJ_per_mol_guessed_as_2RT_less": {"rev-vdW-DF2": 130.4, "r²SCAN-D4": 108.5, "r²SCAN+rVV10": 129.2, "PBE0-D4": 107.4, "range": "23.0 kJ/mol, 19% of their mean size"}}], "parts_of_the_first_static_energy_kJ_per_mol": {"parting_the_rigid_molecules_in_rev-vdW-DF2": 138.1, "their_relaxing_in_the_gas_in_rev-vdW-DF2": -2.7, "the_D4_term_of_r²SCAN-D4": 65.8, "the_D4_term_of_PBE0-D4": 105.2}, "in_rev-vdW-DF2": {"mean_bonds_Å": {"relaxed_crystal": {"Hf–C": 2.481, "Hf–B": 2.55}, "gas": {"Hf–C": 2.496, "Hf–B": 2.535}}, "crystal": {"density_g_per_cm3": 1.72, "short_contacts_between_molecules_Å": {"B···H": 2.75, "C···H": 2.74, "C···C": 3.34}, "space_group": "P-1", "hall_symbol": "-P 1", "cell_Å_and_degrees": [7.602, 9.258, 12.738, 77.979, 78.157, 69.357], "fractional_sites": "Hf 0.7386 0.9482 0.2513; C 0.7465 0.5869 0.0895; C 0.5169 0.5237 0.2441; C 0.7541 0.4836 0.4029; C 0.9921 0.3964 0.2454; C 0.6679 0.6072 0.2091; C 0.8306 0.5389 0.2853; C 0.3867 0.0100 0.2848; C 0.4352 0.0483 0.1722; C 0.0305 0.8338 0.3407; C 0.0900 0.8366 0.2283; C 0.4724 0.8460 0.3134; C 0.5493 0.9066 0.1304; C 0.9224 0.7290 0.3755; C 0.0183 0.7345 0.1929; C 0.5684 0.7799 0.2170; C 0.9188 0.6633 0.2848; B 0.6651 0.0998 0.4093; B 0.8074 0.1404 0.0861; H 0.6286 0.6381 0.0409; H 0.8553 0.6432 0.0539; H 0.8076 0.4624 0.0812; H 0.4354 0.5456 0.3245; H 0.5840 0.3968 0.2459; H 0.4154 0.5657 0.1852; H 0.6370 0.5751 0.4412; H 0.8692 0.4431 0.4531; H 0.7045 0.3844 0.4063; H 0.9379 0.3019 0.2421; H 0.0673 0.4262 0.1647; H 0.0970 0.3515 0.3026; H 0.3053 0.0906 0.3418; H 0.3971 0.1648 0.1255; H 0.0578 0.9010 0.3925; H 0.1711 0.9071 0.1760; H 0.4567 0.7838 0.3952; H 0.6110 0.8980 0.0462; H 0.8540 0.7044 0.4580; H 0.0441 0.7123 0.1097; H 0.5146 0.2055 0.4161; H 0.7617 0.0771 0.4797; H 0.9548 0.1678 0.0793; H 0.7135 0.2056 0.0130; H 0.6333 0.9749 0.4121; H 0.7664 0.1244 0.3214; H 0.8450 0.9962 0.0892; H 0.7015 0.1780 0.1719"}, "gas": {"Hf(C16H20)(BH4)2": {"search": "The learned potential OrbMol-v2 relaxed 24 shaken starts, with any groups turned, and no other isomer tried. DFT relaxed the shape that it has in the crystal's start, and the potential's lowest. They ended within 0.3 kJ/mol.", "ligand_atoms_at_bonding_distance": "Hf has 2 B and 10 C and 4 H", "dipole_D": 6.56, "structure_Å": "Hf 0.632 -0.615 0.437; C -0.757 1.672 -2.896; C -1.203 3.482 -1.281; C -2.860 1.849 0.395; C -3.314 0.916 -1.842; C -0.972 1.960 -1.397; C -2.199 1.127 -0.795; C 1.897 1.461 1.048; C 2.480 0.987 -0.142; C -1.308 -2.127 0.952; C -0.908 -2.423 -0.365; C 0.549 1.825 0.760; C 1.498 1.075 -1.177; C -1.797 -0.785 0.971; C -1.128 -1.261 -1.160; C 0.304 1.623 -0.635; C -1.718 -0.246 -0.343; B 0.905 -1.040 2.922; B 2.341 -2.121 -0.677; H 0.119 2.233 -3.255; H -0.584 0.610 -3.117; H -1.622 2.006 -3.484; H -1.251 3.822 -0.238; H -2.135 3.779 -1.789; H -0.372 4.016 -1.767; H -2.164 2.065 1.217; H -3.669 1.222 0.801; H -3.312 2.797 0.073; H -3.678 1.880 -2.230; H -2.985 0.301 -2.690; H -4.165 0.401 -1.369; H 2.361 1.483 2.030; H 3.484 0.588 -0.258; H -1.230 -2.782 1.815; H -0.448 -3.346 -0.707; H -0.146 2.241 1.484; H 1.658 0.775 -2.209; H -2.172 -0.275 1.853; H -0.927 -1.196 -2.226; H 1.934 -0.590 3.374; H 0.167 -1.593 3.705; H 2.057 -3.295 -0.615; H 3.361 -1.842 -1.266; H 0.236 -0.112 2.397; H 1.152 -1.870 2.013; H 1.415 -1.495 -1.256; H 2.446 -1.633 0.474"}}}, "run_times": ["r²SCAN single point on a molecule, to choose its spin, in VASP (47 atoms): 67 s on 16 vCPUs (Intel Xeon).", "rev-vdW-DF2 relaxation of a crystal and its cell in VASP (94 atoms): 1,533 s on 16 vCPUs (AMD EPYC).", "single points on a crystal, up to r²SCAN+rVV10, in VASP (94 atoms): 357 s on 16 vCPUs (AMD EPYC).", "single points on a crystal, up to PBE0, in VASP (94 atoms): 2,512 s on 16 vCPUs (AMD EPYC).", "rev-vdW-DF2 single point on a molecule in its crystal's shape, in VASP (47 atoms): 123 s on 16 vCPUs (AMD EPYC).", "a search of a molecule's shapes, with the learned potential OrbMol-v2 (47 atoms): 158 s on 8 vCPUs (Intel Xeon).", "rev-vdW-DF2 relaxation of a molecule in VASP, 2 runs (47 atoms): 643 to 1,368 s each on 16 vCPUs (AMD EPYC).", "single points on a molecule, up to r²SCAN+rVV10, in VASP (47 atoms): 394 s on 16 vCPUs (AMD EPYC).", "single points on a molecule, up to PBE0, in VASP (47 atoms): 529 s on 16 vCPUs (AMD EPYC)."]}